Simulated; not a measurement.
{"formula": "Y2ScC2", "space_group": "C2/m", "property": "a calculation that gave no result", "of": {"calculation": "magnetocrystalline anisotropy", "settings": {"functional": "r2SCAN", "self-consistent": false}}, "method": {"name": "magnetocrystalline anisotropy, for the crystal as relaxed in r²SCAN", "program": "dft"}, "notes": ["The remaining notes are on the crystal's structure and ground state.", "r²SCAN can give a metal moments that are too large, or that the real one lacks, and can choose the wrong order."], "caution": "The crystal's structure or ground state is in some doubt; see the notes after the results.", "structure": {"cell": {"a": 11.375, "b": 5.07, "c": 7.12, "beta": 112.68}, "sites": [["Y", "4i", 0.0147, 0, 0.2394], ["Y", "4i", 0.3333, 0, 0.922], ["Sc", "4i", 0.3545, 0, 0.3959], ["C", "4i", 0.1755, 0, 0.1035], ["C", "4i", 0.4935, 0, 0.7283]], "relaxed_in": "r²SCAN", "starting_structure": "a calculated one from the Alexandria database"}, "ground_state": {"method": "r²SCAN", "program": "dft", "energy_above_hull_meV_per_atom": 75, "magnetic_order": "ferromagnetic", "kind_of_order_is_decided_in_this_method": false}, "notes_on_the_results": {"notes": ["The anisotropy is not settled, since the spins' response to spin–orbit coupling could not be solved.", "The remaining notes are on the crystal's structure and ground state.", "The magnetic order is undecided, since a rougher run with opposed spins, which are slight within the atomic spheres, ended near or below parallel spins and wasn't followed up."]}, "run_times": {"this_calculation": ["r²SCAN single point with force-theorem magnetic anisotropy, stopped by an error (10 atoms, 240 k-points, spin-polarised): 53 s on 16 vCPUs (Intel Xeon)."]}}